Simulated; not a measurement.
{"material": "amorphous SiO₂/largely crystalline HfO₂ with an oxide layer of Cs, at 3.6×10¹⁴ cations/cm²", "family": "thinner and thicker dipole layers between amorphous silica and largely crystalline hafnia", "design": {"dopant": "Cs", "codopant": null, "share": 50, "cations": 4}, "added_cations_1e14_per_cm2": {"Cs": 3.63}, "method": "Learned potentials made this structure. NEP89 quenched the two films, and PET-MAD relaxed them, and then, with every mass set to 25 u, melted the middle of the stack at 5000 K, held it at 3200 K for 4.5 ps, cooled it to 1400 K in 9 ps and then to 100 K, and relaxed it. r²SCAN at 500 eV (PAW, Γ point, dipole correction) then relaxed it for up to 12 steps, towards 0.12 eV/Å. Atoms tagged 0 stayed where the potentials put them, and those tagged 2 moved as one body. The undoped stacks' and crystalline oxides' values were calculated beforehand in the DFT code, with the same PAW files. A threshold shift is the vacuum step of a blank, which is the same stack with a layer of HfO₂, less this stack's. The blank's layer has as many cations as this one. What HSE06 adds to the blank is taken from a blank with eight. No cell was tested for whether bonds still join the silica to the hafnia.", "check_against_measurements": "At this dose the method failed its check. With La, Al and Y, mean shifts from the blank were 0.165 V off, where predicting no shift gives 0.166, though the three came out in the measured order. From the stack with no layer, which wasn't the check's zero, they were 0.05 V off. The measured values were interpolated or scaled from other doses, and the other elements and quantities are unchecked at this one. No measured shift was compared for Cs.", "limits": "There is no silicon channel, gate metal or fixed charge, and the layer was put at the interface by hand. The potentials have no explicit long-range electrostatics. PET-MAD's energies favour large dipoles more than r²SCAN's do, so it probably exaggerates differences between layers. The slab's free faces can set its gap. The melt's height is fixed by an assumed volume for each oxide, which the added thickness mostly repeats.", "note": "This is one small glass. Its step scatters from glass to glass by 0.6 to 1.2 V, depending on the layer, so only the mean of many is a prediction. A state's shares are as the DFT code divides it among the atoms, and another division would give other shares.", "zero_of_the_shifts": "The blank only adds HfO₂ to HfO₂, which should shift nothing, yet its vacuum step lies 0.21 ± 0.05 V from that of the stack with no layer, for an unknown cause. So the zero of these shifts is unsure by about that much, and those from the blank were mostly more negative than the measured ones.", "threshold_shift_of_all_cells_V": {"mean": -1.535, "standard_error": 0.116, "cells": 126, "mean_from_the_stack_with_no_layer": -1.317}, "r2SCAN": {"vacuum_step_hafnia_less_silica_eV": -0.525, "slab_gap_eV": 4.086, "highest_filled_state_shares": {"O": 0.91, "Si": 0.0, "Hf": 0.07, "Cs": 0.01}, "lowest_empty_state_shares": {"O": 0.4, "Si": 0.0, "Hf": 0.6, "Cs": 0.0}, "threshold_shift_V": -0.818, "largest_force_left_eV_per_angstrom": 0.082, "dopants": {"Cs": {"effective_coordination_number": 6.27, "oxygen_bond_angstrom": 3.129, "share_of_its_oxygens_on_Si": 0.58, "share_of_its_oxygens_on_Hf": 0.58}}, "Si_O_Si_bridges": 45, "oxygens_on_one_Si": 6, "O_O_bonds": 0}, "structure_from_the_learned_potentials": {"cell_angstrom": [10.5, 10.5, 28.0], "elements": "O O O O O Si Si O Si Si Si O Si Si O O O Si O Si Si O O Si Si Si O O O O O Si O O O O O O O O Si O O O Si O O O O O O O O Si O O O Si Si O Si Si Si O Si O Si O O O O O Hf O O O Hf O Hf O O O O O O O Hf O O O Hf Hf O O O O Hf O O O O O O Hf Hf O Hf O Hf O O Hf O O Hf Hf O O Hf O Hf O Hf O Hf O Hf O O Hf O Hf O O Hf O O O O O O O Hf Hf Cs Cs Cs O Cs O", "tags": "101011000000111100101101001100010011001110100001010111001011010010110110211222221212112212212221212111111112222111222112211211122212121221211211111111", "positions_angstrom": [[9.704, 7.606, 10.305], [6.463, 9.793, 5.033], [8.378, 6.082, 11.959], [7.145, 3.904, 5.414], [0.553, 2.704, 15.348], [9.352, 0.834, 8.791], [5.062, 9.721, 5.871], [4.737, 3.018, 5.957], [2.286, 0.317, 5.951], [1.471, 7.931, 7.22], [6.609, 5.971, 8.306], [3.157, 4.156, 7.687], [1.884, 5.035, 12.009], [9.702, 6.138, 11.02], [1.259, 8.139, 8.801], [2.912, 3.711, 14.844], [5.326, 6.929, 7.932], [5.747, 4.28, 6.149], [3.237, 5.395, 12.757], [3.699, 2.698, 7.147], [0.314, 8.733, 9.959], [4.594, 1.779, 10.829], [3.79, 0.089, 5.315], [1.338, 3.929, 14.624], [8.681, 3.822, 5.982], [6.807, 9.943, 8.3], [10.016, 10.104, 9.608], [4.068, 8.588, 10.993], [4.597, 8.189, 5.761], [6.177, 4.528, 7.7], [0.676, 4.201, 8.326], [3.595, 1.551, 9.6], [8.748, 3.639, 7.602], [8.982, 10.395, 5.094], [0.6, 6.088, 11.822], [6.707, 5.88, 9.925], [1.889, 9.407, 6.662], [8.011, 6.479, 7.585], [9.677, 2.258, 9.536], [7.716, 0.719, 8.804], [2.132, 4.002, 9.008], [4.516, 2.015, 8.366], [4.883, 2.158, 13.304], [9.978, 0.842, 7.31], [9.97, 1.032, 5.694], [5.452, 10.163, 7.41], [8.366, 7.775, 5.271], [2.267, 2.47, 9.549], [2.732, 6.909, 6.967], [1.374, 9.059, 11.167], [0.962, 0.732, 5.087], [3.177, 0.15, 12.311], [3.02, 0.034, 9.649], [2.86, 9.676, 11.026], [9.45, 2.54, 5.335], [2.49, 1.681, 6.824], [6.347, 7.686, 11.845], [7.912, 9.303, 5.612], [5.661, 8.955, 11.131], [6.37, 9.198, 9.676], [9.066, 6.73, 6.326], [6.76, 6.122, 11.562], [4.341, 6.862, 6.622], [4.889, 5.607, 5.717], [4.594, 1.016, 12.279], [9.337, 5.275, 5.644], [9.736, 3.758, 8.872], [5.758, 10.313, 12.067], [0.046, 7.358, 6.656], [2.253, 4.829, 10.384], [9.417, 4.85, 10.027], [7.828, 9.237, 7.246], [9.653, 9.386, 21.427], [9.219, 4.054, 17.123], [3.966, 4.077, 17.29], [0.266, 0.637, 21.148], [6.984, 7.636, 22.518], [5.833, 2.386, 22.957], [4.394, 2.384, 21.438], [3.025, 9.378, 22.9], [9.437, 9.337, 19.36], [0.581, 5.887, 22.963], [3.932, 7.724, 17.215], [5.834, 5.89, 22.957], [5.845, 9.049, 15.473], [7.318, 9.669, 17.998], [6.985, 4.137, 22.523], [3.024, 5.881, 22.911], [6.414, 7.285, 17.992], [0.266, 4.135, 21.151], [9.65, 2.387, 21.43], [0.004, 5.815, 17.172], [2.988, 0.635, 20.952], [5.513, 4.134, 21.141], [3.024, 2.377, 22.916], [9.171, 7.328, 16.937], [9.652, 5.887, 21.426], [4.631, 0.674, 17.311], [0.581, 2.384, 22.967], [9.122, 5.861, 19.175], [4.235, 2.442, 19.339], [3.855, 5.848, 19.21], [1.104, 3.914, 12.96], [3.205, 0.575, 18.805], [4.643, 4.194, 14.074], [0.752, 5.309, 15.34], [5.002, 5.921, 17.335], [5.515, 7.633, 21.132], [4.396, 5.883, 21.437], [2.991, 7.622, 20.952], [8.272, 2.39, 22.895], [8.285, 7.777, 18.631], [1.272, 6.918, 18.107], [1.016, 4.317, 18.167], [1.733, 7.632, 22.537], [1.731, 4.132, 22.543], [8.241, 4.136, 20.938], [7.134, 2.112, 18.346], [5.459, 2.639, 17.283], [8.241, 0.641, 20.938], [6.982, 0.637, 22.521], [1.921, 9.649, 18.451], [5.486, 9.181, 17.274], [8.272, 9.387, 22.888], [2.82, 3.953, 18.869], [9.535, 2.436, 19.305], [8.519, 0.593, 18.743], [2.988, 4.124, 20.959], [0.582, 9.384, 22.964], [4.398, 9.383, 21.429], [5.011, 5.731, 15.351], [1.733, 0.632, 22.539], [9.634, 0.858, 17.162], [0.269, 7.637, 21.143], [8.137, 3.981, 18.795], [5.833, 9.386, 22.951], [8.273, 5.89, 22.89], [4.345, 9.36, 19.346], [8.243, 7.634, 20.936], [5.85, 3.153, 15.471], [6.414, 4.54, 17.975], [5.511, 0.636, 21.136], [0.191, 2.516, 17.29], [2.746, 7.9, 18.836], [3.276, 7.987, 14.335], [7.596, 2.572, 11.742], [8.421, 9.848, 14.888], [1.933, 2.034, 18.219], [7.92, 5.565, 14.869], [6.049, 5.044, 12.5]]}, "structure_after_r2SCAN": {"cell_angstrom": [10.5, 10.5, 28.0], "elements": "O O O O O Si Si O Si Si Si O Si Si O O O Si O Si Si O O Si Si Si O O O O O Si O O O O O O O O Si O O O Si O O O O O O O O Si O O O Si Si O Si Si Si O Si O Si O O O O O Hf O O O Hf O Hf O O O O O O O Hf O O O Hf Hf O O O O Hf O O O O O O Hf Hf O Hf O Hf O O Hf O O Hf Hf O O Hf O Hf O Hf O Hf O Hf O O Hf O Hf O O Hf O O O O O O O Hf Hf Cs Cs Cs O Cs O", "tags": "101011000000111100101101001100010011001110100001010111001011010010110110211222221212112212212221212111111112222111222112211211122212121221211211111111", "positions_angstrom": [[9.728, 7.628, 10.302], [6.463, 9.793, 5.033], [8.415, 6.124, 11.938], [7.145, 3.904, 5.414], [0.698, 2.609, 15.064], [9.341, 0.849, 8.795], [5.062, 9.721, 5.871], [4.737, 3.018, 5.957], [2.286, 0.317, 5.951], [1.471, 7.931, 7.22], [6.609, 5.971, 8.306], [3.157, 4.156, 7.687], [1.976, 5.09, 11.903], [9.744, 6.157, 11.008], [1.269, 8.159, 8.796], [3.059, 3.622, 14.648], [5.326, 6.929, 7.932], [5.747, 4.28, 6.149], [3.331, 5.425, 12.655], [3.699, 2.698, 7.147], [0.328, 8.758, 9.953], [4.635, 1.753, 10.817], [3.79, 0.089, 5.315], [1.494, 3.849, 14.386], [8.681, 3.822, 5.982], [6.807, 9.943, 8.3], [10.015, 10.121, 9.608], [4.061, 8.588, 10.874], [4.597, 8.189, 5.761], [6.177, 4.528, 7.7], [0.676, 4.201, 8.326], [3.602, 1.587, 9.619], [8.748, 3.639, 7.602], [8.982, 10.395, 5.094], [0.643, 6.11, 11.808], [6.754, 5.859, 9.898], [1.889, 9.407, 6.662], [8.011, 6.479, 7.585], [9.67, 2.266, 9.547], [7.708, 0.722, 8.791], [2.143, 4.048, 8.991], [4.516, 2.015, 8.366], [5.039, 2.064, 13.278], [9.978, 0.842, 7.31], [9.97, 1.032, 5.694], [5.452, 10.163, 7.41], [8.366, 7.775, 5.271], [2.304, 2.551, 9.608], [2.732, 6.909, 6.967], [1.38, 9.092, 11.166], [0.962, 0.732, 5.087], [3.247, 0.124, 12.293], [2.968, 0.091, 9.638], [2.875, 9.697, 10.996], [9.45, 2.54, 5.335], [2.49, 1.681, 6.824], [6.273, 7.59, 11.804], [7.912, 9.303, 5.612], [5.663, 8.886, 11.068], [6.417, 9.121, 9.637], [9.066, 6.73, 6.326], [6.805, 6.066, 11.522], [4.341, 6.862, 6.622], [4.889, 5.607, 5.717], [4.689, 0.957, 12.239], [9.337, 5.275, 5.644], [9.734, 3.763, 8.88], [5.806, 10.236, 11.987], [0.046, 7.358, 6.656], [2.304, 4.989, 10.272], [9.446, 4.873, 10.022], [7.828, 9.237, 7.246], [9.961, 9.319, 21.155], [9.491, 3.979, 16.866], [4.26, 4.004, 17.033], [0.573, 0.57, 20.875], [7.292, 7.569, 22.246], [6.141, 2.319, 22.685], [4.701, 2.318, 21.165], [3.333, 9.311, 22.628], [9.754, 9.275, 19.093], [0.888, 5.82, 22.691], [4.275, 7.693, 16.967], [6.141, 5.823, 22.685], [6.245, 9.041, 15.189], [7.629, 9.593, 17.765], [7.293, 4.07, 22.251], [3.331, 5.814, 22.639], [6.753, 7.212, 17.678], [0.574, 4.068, 20.878], [9.958, 2.32, 21.158], [0.289, 5.747, 16.951], [3.296, 0.568, 20.68], [5.821, 4.068, 20.869], [3.332, 2.31, 22.644], [9.512, 7.312, 16.716], [9.959, 5.82, 21.154], [4.951, 0.613, 17.049], [0.889, 2.317, 22.695], [9.453, 5.795, 18.901], [4.538, 2.373, 19.064], [4.164, 5.78, 18.95], [1.251, 3.851, 12.73], [3.512, 0.51, 18.531], [4.81, 4.131, 13.944], [0.92, 5.234, 15.082], [5.293, 5.865, 17.136], [5.822, 7.566, 20.86], [4.704, 5.816, 21.164], [3.298, 7.556, 20.679], [8.58, 2.323, 22.623], [8.585, 7.722, 18.398], [1.68, 6.815, 17.734], [1.299, 4.233, 17.91], [2.041, 7.565, 22.264], [2.039, 4.064, 22.271], [8.549, 4.069, 20.666], [7.442, 2.046, 18.102], [5.767, 2.579, 17.057], [8.548, 0.574, 20.666], [7.29, 0.57, 22.248], [2.222, 9.582, 18.2], [5.825, 9.134, 16.975], [8.58, 9.32, 22.616], [3.109, 3.877, 18.598], [9.852, 2.363, 19.027], [8.824, 0.518, 18.487], [3.296, 4.057, 20.687], [0.89, 9.317, 22.692], [4.706, 9.316, 21.157], [5.203, 5.686, 15.154], [2.041, 0.566, 22.266], [9.925, 0.772, 16.896], [0.577, 7.57, 20.87], [8.432, 3.905, 18.54], [6.141, 9.319, 22.678], [8.581, 5.823, 22.618], [4.661, 9.309, 19.072], [8.551, 7.567, 20.663], [6.171, 3.147, 15.257], [6.702, 4.476, 17.762], [5.819, 0.57, 20.863], [0.465, 2.44, 17.041], [3.064, 7.849, 18.569], [3.493, 7.928, 14.176], [8.034, 2.426, 12.45], [9.025, 9.548, 14.736], [2.241, 1.966, 17.918], [8.073, 5.647, 14.794], [6.158, 4.916, 12.412]]}, "run_times": ["melt and quench of 2 cells with the learned potential PET-MAD, 64 runs (150 atoms): 2,106 to 4,467 s each on 4 vCPUs (AMD EPYC, Intel Xeon).", "r²SCAN relaxation, 127 runs (150 atoms): 109 to 1,030 s each on 16 vCPUs (AMD EPYC, Intel Xeon).", "HSE06 single point, 4 runs (150 atoms): 405 to 669 s each on 16 vCPUs (AMD EPYC, Intel Xeon)."]}